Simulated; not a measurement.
{"formula": "NaLiAc2Te4", "space_group": "P2/m", "property": "effective masses", "method": {"name": "r²SCAN+rVV10 without spin–orbit coupling or phonons, as the bare bands' conductivity masses, averaged over each edge's carriers at 300 K", "program": "The DFT code and BoltzTraP2 26.3.1", "known_error": "In our tests against HSE06 with spin–orbit coupling, r²SCAN's mean masses were 8% off for the electrons of 12 semiconductors and 13% off for the holes of nine, which were mostly too light."}, "notes": ["A carrier's mass is the harmonic mean over directions.", "The distance to the next band is the least at one k-point, among the states within 0.1 eV of the edge.", "Spin–orbit coupling on its heavy atoms can change the masses markedly.", "Coordinates of k are in the reciprocal axes of the conventional cell.", "The remaining notes are on the crystal's structure and ground state.", "The gap in r²SCAN+rVV10 is typically 20 to 30% too narrow, by our tests.", "With spin–orbit coupling a gap in r²SCAN+rVV10 is usually too narrow, so it needn't be nearer the real one than the gap without."], "values": {"electron_mass_mₑ": 0.45, "electron_masses_by_direction_mₑ": {"at 10° from [10−1]": 0.42, "along b": 0.46, "at 13° from [101]": 0.49}, "electron_density_of_states_mass_mₑ": 0.81, "effective_density_of_conduction_states_at_300_K_per_cm3": 1.8e+19, "conduction_bottom_at": "zone-boundary point k = (0.5, 0.5, −0.5)", "distance_to_the_next_conduction_band_eV": 0.02, "hole_mass_mₑ": 0.78, "hole_masses_by_direction_mₑ": {"normal to the bc plane": 0.37, "along b": 1.7, "along c": 1.7}, "hole_density_of_states_mass_mₑ": 1.4, "effective_density_of_valence_states_at_300_K_per_cm3": 4.3e+19, "valence_top_at": "Γ", "distance_to_the_next_valence_band_eV": 0.16}, "structure": {"cell": {"a": 7.768, "b": 4.715, "c": 8.166, "beta": 110.51}, "sites": [["Na", "1a", 0, 0, 0], ["Li", "1f", 0, 0.5, 0.5], ["Ac", "1e", 0.5, 0.5, 0], ["Ac", "1g", 0.5, 0, 0.5], ["Te", "2m", 0.2372, 0, 0.7429], ["Te", "2n", 0.2396, 0.5, 0.2494]], "relaxed_in": "r²SCAN+rVV10", "starting_structure": "a calculated one from the Alexandria database"}, "ground_state": {"method": "r²SCAN+rVV10", "program": "dft", "energy_above_hull_meV_per_atom": 45, "magnetic_order": "none"}, "run_times": {"this_property": ["r²SCAN+rVV10 single point with band energies, 6 runs (8 atoms, 36 k-points): from 16 s (bands at 63 k-points) to 47 s (bands at 276 k-points) on 16 vCPUs (Intel Xeon), summing to 3.5 min.", "BoltzTraP2, band interpolation and Boltzmann transport (8 atoms, 5 bands, 659 irreducible k-points): 26 s on 4 vCPUs (Intel Xeon).", "Together these used 57 vCPU-minutes."]}}